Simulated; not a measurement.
{"material": "VNi₂Ga on 3C-SiC(001)", "family": "contacts to silicon carbide", "design": {"semiconductor": "3C-SiC", "face": "(001)", "contact": "VNi2Ga"}, "name": "VNi₂Ga on 3C-SiC(001)", "semiconductor": "3C-SiC", "semiconductor_face": "(001)", "contact": "VNi2Ga", "contact_structure": "relaxed from COD 1522462", "contact_space_group": "Fm-3m", "spin": "none, so any magnetic order is left out", "terminating_element": null, "segregated_element": null, "method": "Periodic cells of alternating semiconductor and contact, each with two interfaces and its own orientation of the contact, which takes the strain. The learned potential PET-MAD chose each cell's endings and arrangement. Our DFT code then relaxed all but the semiconductor's middle in r²SCAN (PAW, 480 eV). A barrier joins r²SCAN's Fermi level to the bulk's HSE06 band edges through the electrostatic potential in that middle, with spin–orbit coupling in the valence edge. It and the interface energy are means of the cell's two interfaces. The interface energy is against the bulk semiconductor and the strained contact, whose strain energy is the learned potential's, at the chemical potentials given, which are in the middle of any range that is left free, and against the pure element for any added atoms. That with no reservoir has each cell at the potentials that favour it least, of those that the two crystals allow. A relaxation has settled once its forces are under 0.12 eV/Å and the next step promises under 0.03 eV, or once they are under 0.35 eV/Å and two steps have gained under 0.03 eV.", "check_against_measurements": {"summary": "This method failed its comparison with measurements on such contacts. Against 8 published barriers of cleanly laid or reacted contacts on bare 6H-SiC, it was 0.39 eV off (root mean square), and 0.18 eV too high on average. Seven more, on oxygen-covered 3C-SiC, were 0.71 eV too low. Over all 15, the difference between two contacts was 0.51 eV off, which is worse than the 0.41 eV of predicting none, and had the right sign in only 12 of 23 pairs that differ by 0.2 eV or more. Most compounds, and interface energies, are unchecked. The calculated gaps are 0.11 to 0.14 eV under the measured ones in Hara's thesis (Kyoto University). So these values are this method's, and aren't known to be a real contact's.", "properties": {}}, "notes": ["with one cell, the barrier is that of the arrangement found, and another search could give a different one", "every interface is clean and at 0 K; the search lets the outer 3 to 4 Å of each crystal mix, which for a reactive metal can take up most or all of the contact, as that may be only 11 Å thick", "the search is short and can miss the lowest arrangement, and the barriers have no image lowering or band bending", "the k-mesh is shifted to leave out the zone's centre, so states at a band's very edge aren't sampled; a negative barrier means that the Fermi level lies in the band, and its size is rough", "VASP supplied the band edges' small steps from the k-mesh to the true extrema, and the spin–orbit shift"], "electron_barrier_eV": 0.63, "hole_barrier_eV": 1.59, "hse06_band_gap_eV": 2.22, "interface_energy_J_per_m2": 1.8, "interface_energy_with_no_reservoir_J_per_m2": 2.62, "values_are": "means over the cells", "cells_without_a_result": 0, "barrier_standard_error_eV": 0.27, "barrier_standard_error_is": "from the 0.27 eV by which such a contact's cells usually scatter", "chemical_potentials_against_the_elements_eV": {"Si": -0.36, "C": -0.36, "V": -0.41, "Ni": -0.2, "Ga": -0.41}, "cells": [{"contact_face": "(100)", "contact_strains_percent": [-4.1, -4.1], "area_angstrom2": 75.8, "formula": "C80Ga20Ni52Si88V20", "electron_barrier_eV": 0.63, "hole_barrier_eV": 1.59, "interface_energy_J_per_m2": 1.8, "k_mesh": [4, 4, 1], "largest_force_eV_per_angstrom": 0.081, "relaxation_settled": true, "thickest_mixed_layer_angstrom": 0.0, "contact_atoms": 92, "contact_atoms_over_3.6_angstrom_from_the_semiconductors": 59, "structure_from_the_learned_potential": {"lattice_angstrom": [[6.157, 6.157, 0.0], [-6.157, 6.157, 0.0], [-0.528, 0.069, 37.875]], "species": ["Ni", "Ni", "Ni", "Ni", "Ni", "Ni", "Ni", "Ni", "Ni", "Ni", "Ga", "Ga", "V", "V", "Ga", "Ga", "Ga", "V", "V", "V", "Ni", "Ni", "Ni", "Ni", "Ni", "Ni", "Ni", "Ni", "Ni", "Ni", "Ni", "Si", "Si", "Si", "Si", "Si", "Si", "Si", "Si", "C", "C", "C", "C", "C", "C", "C", "C", "Si", "Si", "Si", "Si", "Si", "Si", "Si", "Si", "C", "C", "C", "C", "C", "C", "C", "C", "Si", "Si", "Si", "Si", "Si", "Si", "Si", "Si", "C", "C", "C", "C", "C", "C", "C", "C", "Si", "Si", "Si", "Si", "Si", "Si", "Si", "Si", "C", "C", "C", "C", "C", "C", "C", "C", "Si", "Si", "Si", "Si", "Si", "Si", "Si", "Si", "C", "C", "C", "C", "C", "C", "C", "C", "Si", "Si", "Si", "Si", "Si", "Si", "Si", "Si", "C", "C", "C", "C", "C", "C", "C", "C", "Si", "Si", "Si", "Si", "Si", "Si", "Si", "Si", "C", "C", "C", "C", "C", "C", "C", "C", "Si", "Si", "Si", "Si", "Si", "Si", "Si", "Si", "C", "C", "C", "C", "C", "C", "C", "C", "Si", "Si", "Si", "Si", "Si", "Si", "Si", "Si", "C", "C", "C", "C", "C", "C", "C", "C", "Si", "Si", "Si", "Si", "Si", "Si", "Si", "Si", "C", "C", "C", "C", "C", "C", "C", "C", "Si", "Si", "Si", "Si", "Si", "Si", "Si", "Si", "Ni", "Ni", "Ni", "Ni", "Ni", "Ni", "Ni", "Ni", "Ni", "Ni", "Ni", "V", "V", "Ga", "V", "Ga", "V", "V", "Ga", "Ga", "Ga", "Ni", "Ni", "Ni", "Ni", "Ni", "Ni", "Ni", "Ni", "Ni", "Ni", "V", "V", "V", "V", "V", "Ga", "Ga", "Ga", "Ga", "Ga", "Ni", "Ni", "Ni", "Ni", "Ni", "Ni", "Ni", "Ni", "Ni", "Ni", "V", "V", "V", "V", "V", "Ga", "Ga", "Ga", "Ga", "Ga"], "cartesian_positions_angstrom": [[0.328, 1.283, -15.323], [-3.415, 8.599, -15.336], [-0.924, 9.864, -15.356], [2.796, 8.598, -15.301], [0.287, 7.327, -15.267], [3.932, 6.187, -15.298], [-2.147, 6.107, -15.221], [-0.904, 3.736, -15.203], [-4.566, 4.954, -15.238], [1.474, 4.935, -15.176], [-0.347, 11.763, -13.857], [-1.561, 8.027, -13.813], [0.916, 9.244, -13.803], [3.406, 4.246, -13.785], [0.939, 3.003, -13.703], [-2.779, 4.248, -13.69], [2.12, 6.814, -13.701], [-1.554, 1.846, -13.702], [-4.017, 6.801, -13.68], [-0.312, 5.595, -13.554], [-4.74, 4.909, -12.425], [1.637, 4.83, -12.417], [3.992, 6.056, -12.281], [-0.97, 9.969, -12.29], [-0.92, 3.714, -12.216], [-2.227, 6.141, -12.218], [0.185, 1.248, -12.148], [0.213, 7.768, -12.147], [2.861, 8.461, -12.088], [-3.261, 8.442, -12.046], [-0.088, 5.75, -10.927], [-1.52, 1.571, -10.524], [-1.535, 7.752, -10.496], [1.518, 1.53, -10.374], [1.566, 7.751, -10.365], [4.282, 4.64, -10.356], [-4.286, 4.616, -10.289], [-1.892, 4.566, -10.281], [1.827, 4.58, -10.251], [4.612, 6.192, -9.311], [-1.546, 9.237, -9.288], [-1.515, 6.199, -9.276], [1.529, 6.196, -9.263], [-1.553, 3.027, -9.253], [-4.595, 6.174, -9.249], [1.527, 3.04, -9.232], [1.528, 9.239, -9.221], [6.15, 6.164, -8.21], [3.097, 6.179, -8.181], [-0.019, 3.072, -8.18], [-0.017, 9.254, -8.183], [-3.059, 6.175, -8.169], [-3.074, 9.213, -8.163], [-0.004, 6.176, -8.158], [3.078, 9.208, -8.146], [3.081, 4.622, -7.1], [-0.011, 10.791, -7.097], [-0.004, 4.622, -7.092], [-3.069, 4.62, -7.088], [-0.006, 1.535, -7.087], [-0.006, 7.715, -7.078], [-3.069, 7.694, -7.064], [3.074, 7.686, -7.058], [-4.621, 4.624, -6.001], [1.54, 4.62, -5.999], [4.616, 4.624, -5.994], [1.534, 1.536, -5.993], [-1.537, 4.62, -5.989], [-1.536, 1.535, -5.985], [1.534, 7.698, -5.984], [-1.537, 7.701, -5.98], [-1.538, 3.079, -4.9], [-1.538, 6.159, -4.897], [-4.619, 6.157, -4.902], [1.539, 3.08, -4.906], [1.537, 6.156, -4.901], [1.538, 9.242, -4.903], [-1.539, 9.242, -4.899], [4.618, 6.157, -4.897], [0.0, 0.0, -3.81], [0.0, 3.079, -3.81], [-3.079, 3.079, -3.81], [-3.079, 6.157, -3.81], [3.079, 3.079, -3.81], [3.079, 6.157, -3.81], [0.0, 6.157, -3.81], [0.0, 9.236, -3.81], [0.0, 1.539, -2.721], [0.0, 4.618, -2.721], [-3.079, 4.618, -2.721], [-3.079, 7.696, -2.721], [3.079, 4.618, -2.721], [3.079, 7.696, -2.721], [0.0, 7.696, -2.721], [0.0, 10.775, -2.721], [1.539, 10.775, -1.633], [1.539, 1.539, -1.633], [4.618, 7.696, -1.633], [-1.539, 4.618, -1.633], [-1.539, 7.696, -1.633], [4.618, 4.618, -1.633], [1.539, 4.618, -1.633], [1.539, 7.696, -1.633], [-4.618, 6.157, -0.544], [1.539, 3.079, -0.544], [-1.539, 3.079, -0.544], [-1.539, 6.157, -0.544], [-1.539, 9.236, -0.544], [4.618, 6.157, -0.544], [1.539, 6.157, -0.544], [1.539, 9.236, -0.544], [-3.079, 3.079, 0.544], [-3.079, 6.157, 0.544], [0.0, 0.0, 0.544], [0.0, 3.079, 0.544], [0.0, 6.157, 0.544], [0.0, 9.236, 0.544], [3.079, 3.079, 0.544], [3.079, 6.157, 0.544], [-3.079, 4.618, 1.633], [-3.079, 7.696, 1.633], [0.0, 1.539, 1.633], [0.0, 4.618, 1.633], [0.0, 7.696, 1.633], [0.0, 10.775, 1.633], [3.079, 4.618, 1.633], [3.079, 7.696, 1.633], [4.618, 7.696, 2.721], [-1.539, 4.618, 2.721], [-4.618, 4.618, 2.721], [1.539, 1.539, 2.721], [1.539, 4.618, 2.721], [1.539, 7.696, 2.721], [-1.539, 7.696, 2.721], [4.618, 4.618, 2.721], [-1.539, 3.079, 3.81], [-1.539, 6.157, 3.81], [-4.618, 6.157, 3.81], [1.539, 3.079, 3.81], [1.539, 6.157, 3.81], [1.539, 9.236, 3.81], [-1.539, 9.236, 3.81], [4.618, 6.157, 3.81], [0.001, -0.003, 4.898], [0.0, 3.077, 4.901], [-3.079, 3.076, 4.9], [-3.078, 6.155, 4.899], [3.079, 3.078, 4.9], [3.078, 6.154, 4.898], [0.0, 6.154, 4.899], [0.0, 9.234, 4.9], [0.002, 7.693, 5.988], [3.075, 7.691, 5.988], [-3.072, 7.694, 5.989], [-0.0, 1.534, 5.989], [-3.082, 4.617, 5.992], [-0.0, 10.774, 5.992], [3.08, 4.618, 5.993], [0.002, 4.617, 5.994], [-4.612, 7.689, 7.071], [4.614, 7.68, 7.075], [-1.542, 4.618, 7.077], [1.537, 7.694, 7.08], [1.544, 4.622, 7.084], [4.62, 4.615, 7.083], [-1.531, 7.695, 7.081], [1.536, 10.77, 7.085], [-1.558, 3.065, 8.151], [1.554, 3.069, 8.158], [-4.618, 6.158, 8.173], [-1.527, 6.158, 8.175], [1.524, 9.225, 8.179], [-1.524, 9.236, 8.177], [1.544, 6.167, 8.184], [4.613, 6.145, 8.186], [-0.008, 3.066, 9.204], [3.064, 9.212, 9.251], [-3.071, 6.158, 9.252], [-3.06, 9.228, 9.256], [0.002, 12.303, 9.269], [0.009, 6.174, 9.28], [3.075, 6.152, 9.287], [-0.002, 9.236, 9.298], [0.03, 4.593, 10.286], [-3.086, 4.601, 10.299], [-0.049, 1.545, 10.308], [3.083, 4.61, 10.367], [-3.058, 7.688, 10.351], [3.065, 7.681, 10.398], [0.034, 10.784, 10.399], [-0.028, 7.703, 10.409], [-1.527, 4.565, 11.31], [1.488, 1.678, 11.333], [1.534, 4.344, 11.434], [4.628, 4.641, 11.463], [1.518, 7.787, 11.495], [-1.529, 1.669, 11.522], [-4.536, 4.56, 11.531], [-1.592, 7.722, 11.631], [-3.777, 6.557, 12.891], [-1.541, 5.851, 13.058], [3.9, 6.121, 13.063], [-1.338, 3.36, 13.11], [1.883, 2.816, 13.187], [2.129, 8.976, 13.29], [-1.468, 9.618, 13.313], [-0.106, 1.201, 13.396], [0.124, 7.476, 13.349], [0.871, 5.093, 13.433], [0.848, 11.104, 13.611], [-2.178, 7.78, 14.579], [-3.081, 4.623, 14.568], [2.873, 4.389, 14.702], [1.732, 6.865, 14.828], [4.019, 8.068, 14.802], [5.232, 5.572, 14.9], [0.31, 3.183, 14.951], [0.326, 9.234, 14.95], [-4.598, 6.893, 15.066], [-0.715, 5.633, 15.21], [-1.551, 9.854, 16.314], [2.24, 8.749, 16.35], [1.225, 4.988, 16.446], [2.304, 2.599, 16.375], [1.04, 11.101, 16.362], [-0.362, 1.293, 16.431], [3.477, 6.206, 16.449], [-1.568, 3.718, 16.469], [-2.71, 6.234, 16.539], [-0.225, 7.524, 16.552], [0.384, 9.34, 17.97], [-0.827, 5.593, 17.968], [4.046, 8.067, 17.994], [2.904, 4.358, 18.021], [-4.571, 6.851, 17.953], [0.404, 3.14, 17.904], [5.325, 5.563, 17.943], [-2.09, 8.11, 18.015], [-3.351, 4.364, 18.007], [1.649, 6.876, 17.964], [2.216, 8.681, 19.568], [1.009, 4.984, 19.449], [-0.224, 1.308, 19.489], [-1.429, 9.931, 19.605], [-2.697, 6.226, 19.451], [2.19, 2.528, 19.549], [0.981, 11.156, 19.548], [-0.207, 7.472, 19.478], [-1.44, 3.752, 19.463], [3.491, 6.225, 19.537], [-2.07, 8.033, 21.043], [-3.273, 4.395, 21.052], [1.589, 6.813, 21.049], [0.366, 3.188, 21.053], [5.322, 5.641, 21.072], [4.1, 8.1, 21.058], [2.81, 4.392, 21.069], [-4.52, 6.822, 21.051], [0.41, 9.295, 21.101], [-0.847, 5.602, 21.026]]}, "structure_relaxed_in_r2scan": {"lattice_angstrom": [[6.157, 6.157, 0.0], [-6.157, 6.157, 0.0], [-0.605, 0.049, 37.907]], "species": ["Ni", "Ni", "Ni", "Ni", "Ni", "Ni", "Ni", "Ni", "Ni", "Ni", "Ga", "Ga", "V", "V", "Ga", "Ga", "Ga", "V", "V", "V", "Ni", "Ni", "Ni", "Ni", "Ni", "Ni", "Ni", "Ni", "Ni", "Ni", "Ni", "Si", "Si", "Si", "Si", "Si", "Si", "Si", "Si", "C", "C", "C", "C", "C", "C", "C", "C", "Si", "Si", "Si", "Si", "Si", "Si", "Si", "Si", "C", "C", "C", "C", "C", "C", "C", "C", "Si", "Si", "Si", "Si", "Si", "Si", "Si", "Si", "C", "C", "C", "C", "C", "C", "C", "C", "Si", "Si", "Si", "Si", "Si", "Si", "Si", "Si", "C", "C", "C", "C", "C", "C", "C", "C", "Si", "Si", "Si", "Si", "Si", "Si", "Si", "Si", "C", "C", "C", "C", "C", "C", "C", "C", "Si", "Si", "Si", "Si", "Si", "Si", "Si", "Si", "C", "C", "C", "C", "C", "C", "C", "C", "Si", "Si", "Si", "Si", "Si", "Si", "Si", "Si", "C", "C", "C", "C", "C", "C", "C", "C", "Si", "Si", "Si", "Si", "Si", "Si", "Si", "Si", "C", "C", "C", "C", "C", "C", "C", "C", "Si", "Si", "Si", "Si", "Si", "Si", "Si", "Si", "C", "C", "C", "C", "C", "C", "C", "C", "Si", "Si", "Si", "Si", "Si", "Si", "Si", "Si", "C", "C", "C", "C", "C", "C", "C", "C", "Si", "Si", "Si", "Si", "Si", "Si", "Si", "Si", "Ni", "Ni", "Ni", "Ni", "Ni", "Ni", "Ni", "Ni", "Ni", "Ni", "Ni", "V", "V", "Ga", "V", "Ga", "V", "V", "Ga", "Ga", "Ga", "Ni", "Ni", "Ni", "Ni", "Ni", "Ni", "Ni", "Ni", "Ni", "Ni", "V", "V", "V", "V", "V", "Ga", "Ga", "Ga", "Ga", "Ga", "Ni", "Ni", "Ni", "Ni", "Ni", "Ni", "Ni", "Ni", "Ni", "Ni", "V", "V", "V", "V", "V", "Ga", "Ga", "Ga", "Ga", "Ga"], "cartesian_positions_angstrom": [[0.387, 1.336, -15.275], [-3.36, 8.622, -15.269], [-0.888, 9.884, -15.347], [2.834, 8.574, -15.329], [0.308, 7.354, -15.26], [3.985, 6.169, -15.293], [-2.091, 6.14, -15.21], [-0.82, 3.745, -15.206], [-4.507, 4.988, -15.235], [1.533, 4.935, -15.191], [-0.281, 11.786, -13.852], [-1.505, 8.054, -13.773], [0.973, 9.248, -13.83], [3.448, 4.282, -13.742], [0.997, 3.038, -13.65], [-2.714, 4.24, -13.725], [2.157, 6.83, -13.718], [-1.521, 1.872, -13.725], [-3.954, 6.806, -13.702], [-0.26, 5.579, -13.61], [-4.654, 4.89, -12.445], [1.655, 4.898, -12.373], [4.045, 6.118, -12.317], [-0.907, 10.022, -12.311], [-0.893, 3.732, -12.2], [-2.124, 6.128, -12.254], [0.228, 1.266, -12.148], [0.264, 7.77, -12.157], [2.876, 8.48, -12.062], [-3.282, 8.379, -12.03], [-0.057, 5.79, -10.834], [-1.502, 1.573, -10.504], [-1.556, 7.72, -10.482], [1.495, 1.524, -10.341], [1.583, 7.751, -10.348], [4.274, 4.633, -10.381], [-4.31, 4.607, -10.278], [-1.897, 4.567, -10.274], [1.81, 4.564, -10.209], [4.601, 6.185, -9.315], [-1.561, 9.221, -9.3], [-1.535, 6.196, -9.251], [1.52, 6.201, -9.245], [-1.555, 3.03, -9.24], [-4.607, 6.165, -9.239], [1.523, 3.031, -9.207], [1.526, 9.234, -9.21], [6.14, 6.156, -8.208], [3.096, 6.172, -8.178], [-0.027, 3.073, -8.166], [-0.026, 9.249, -8.187], [-3.074, 6.167, -8.157], [-3.074, 9.199, -8.157], [-0.017, 6.179, -8.14], [3.072, 9.203, -8.139], [3.082, 4.614, -7.1], [-0.016, 10.783, -7.096], [-0.005, 4.622, -7.084], [-3.074, 4.613, -7.08], [-0.014, 1.53, -7.084], [-0.013, 7.716, -7.071], [-3.074, 7.687, -7.055], [3.07, 7.679, -7.055], [-4.626, 4.619, -6.0], [1.54, 4.617, -5.998], [4.616, 4.621, -5.994], [1.527, 1.533, -5.99], [-1.542, 4.618, -5.985], [-1.538, 1.531, -5.982], [1.529, 7.698, -5.982], [-1.54, 7.698, -5.974], [-1.539, 3.077, -4.899], [-1.538, 6.156, -4.894], [-4.621, 6.154, -4.902], [1.538, 3.078, -4.905], [1.536, 6.154, -4.901], [1.537, 9.24, -4.901], [-1.541, 9.24, -4.898], [4.616, 6.153, -4.895], [0.0, 0.0, -3.81], [0.0, 3.079, -3.81], [-3.079, 3.079, -3.81], [-3.079, 6.157, -3.81], [3.079, 3.079, -3.81], [3.079, 6.157, -3.81], [0.0, 6.157, -3.81], [0.0, 9.236, -3.81], [0.0, 1.539, -2.721], [0.0, 4.618, -2.721], [-3.079, 4.618, -2.721], [-3.079, 7.696, -2.721], [3.079, 4.618, -2.721], [3.079, 7.696, -2.721], [0.0, 7.696, -2.721], [0.0, 10.775, -2.721], [1.539, 10.775, -1.633], [1.539, 1.539, -1.633], [4.618, 7.696, -1.633], [-1.539, 4.618, -1.633], [-1.539, 7.696, -1.633], [4.618, 4.618, -1.633], [1.539, 4.618, -1.633], [1.539, 7.696, -1.633], [-4.618, 6.157, -0.544], [1.539, 3.079, -0.544], [-1.539, 3.079, -0.544], [-1.539, 6.157, -0.544], [-1.539, 9.236, -0.544], [4.618, 6.157, -0.544], [1.539, 6.157, -0.544], [1.539, 9.236, -0.544], [-3.079, 3.079, 0.544], [-3.079, 6.157, 0.544], [0.0, 0.0, 0.544], [0.0, 3.079, 0.544], [0.0, 6.157, 0.544], [0.0, 9.236, 0.544], [3.079, 3.079, 0.544], [3.079, 6.157, 0.544], [-3.079, 4.618, 1.633], [-3.079, 7.696, 1.633], [0.0, 1.539, 1.633], [0.0, 4.618, 1.633], [0.0, 7.696, 1.633], [0.0, 10.775, 1.633], [3.079, 4.618, 1.633], [3.079, 7.696, 1.633], [4.618, 7.696, 2.721], [-1.539, 4.618, 2.721], [-4.618, 4.618, 2.721], [1.539, 1.539, 2.721], [1.539, 4.618, 2.721], [1.539, 7.696, 2.721], [-1.539, 7.696, 2.721], [4.618, 4.618, 2.721], [-1.539, 3.079, 3.81], [-1.539, 6.157, 3.81], [-4.618, 6.157, 3.81], [1.539, 3.079, 3.81], [1.539, 6.157, 3.81], [1.539, 9.236, 3.81], [-1.539, 9.236, 3.81], [4.618, 6.157, 3.81], [0.002, -0.0, 4.898], [0.002, 3.079, 4.9], [-3.077, 3.079, 4.899], [-3.076, 6.156, 4.899], [3.081, 3.079, 4.9], [3.08, 6.158, 4.898], [0.002, 6.157, 4.899], [0.002, 9.236, 4.9], [0.008, 7.696, 5.987], [3.08, 7.695, 5.986], [-3.068, 7.695, 5.987], [0.003, 1.537, 5.987], [-3.077, 4.618, 5.989], [0.006, 10.777, 5.989], [3.085, 4.62, 5.988], [0.007, 4.619, 5.992], [-4.608, 7.692, 7.068], [4.618, 7.686, 7.074], [-1.536, 4.618, 7.076], [1.546, 7.698, 7.079], [1.551, 4.626, 7.081], [4.626, 4.622, 7.079], [-1.525, 7.698, 7.078], [1.544, 10.773, 7.084], [-1.55, 3.067, 8.152], [1.559, 3.074, 8.148], [-4.612, 6.159, 8.165], [-1.516, 6.158, 8.163], [1.539, 9.226, 8.176], [-1.512, 9.245, 8.167], [1.56, 6.172, 8.179], [4.618, 6.152, 8.18], [0.003, 3.067, 9.2], [3.073, 9.221, 9.262], [-3.059, 6.161, 9.237], [-3.05, 9.234, 9.233], [0.006, 12.308, 9.261], [0.023, 6.174, 9.266], [3.088, 6.164, 9.292], [0.013, 9.24, 9.289], [0.041, 4.596, 10.268], [-3.072, 4.612, 10.297], [-0.025, 1.546, 10.299], [3.094, 4.611, 10.357], [-3.038, 7.705, 10.303], [3.081, 7.688, 10.429], [0.045, 10.787, 10.388], [-0.008, 7.704, 10.39], [-1.504, 4.594, 11.305], [1.532, 1.609, 11.31], [1.533, 4.394, 11.413], [4.645, 4.608, 11.441], [1.515, 7.783, 11.515], [-1.484, 1.676, 11.528], [-4.525, 4.665, 11.522], [-1.588, 7.679, 11.57], [-3.896, 6.563, 12.975], [-1.647, 5.872, 13.052], [3.924, 6.035, 13.089], [-1.335, 3.403, 13.145], [1.809, 2.855, 13.136], [2.03, 8.981, 13.338], [-1.488, 9.643, 13.334], [-0.178, 1.224, 13.463], [0.041, 7.496, 13.349], [0.855, 5.128, 13.42], [0.756, 11.094, 13.615], [-2.277, 7.749, 14.532], [-3.161, 4.643, 14.593], [2.844, 4.346, 14.719], [1.681, 6.867, 14.783], [3.951, 8.078, 14.756], [5.197, 5.564, 14.944], [0.309, 3.175, 14.918], [0.259, 9.226, 14.979], [-4.657, 6.865, 15.152], [-0.772, 5.622, 15.173], [-1.573, 9.872, 16.354], [2.184, 8.713, 16.347], [1.193, 5.016, 16.413], [2.27, 2.591, 16.439], [0.971, 11.052, 16.424], [-0.449, 1.334, 16.412], [3.428, 6.243, 16.417], [-1.621, 3.713, 16.415], [-2.724, 6.239, 16.589], [-0.204, 7.478, 16.546], [0.363, 9.315, 18.026], [-0.851, 5.573, 17.975], [4.012, 8.066, 18.02], [2.854, 4.387, 18.028], [-4.604, 6.849, 17.969], [0.349, 3.15, 17.892], [5.277, 5.582, 17.948], [-2.087, 8.118, 18.015], [-3.374, 4.34, 18.009], [1.628, 6.858, 18.0], [2.196, 8.669, 19.599], [0.968, 4.971, 19.48], [-0.253, 1.306, 19.499], [-1.463, 9.951, 19.609], [-2.719, 6.224, 19.432], [2.17, 2.527, 19.499], [0.959, 11.187, 19.538], [-0.249, 7.433, 19.497], [-1.477, 3.747, 19.496], [3.469, 6.223, 19.587], [-2.11, 8.036, 21.049], [-3.311, 4.395, 21.076], [1.554, 6.801, 21.067], [0.362, 3.165, 21.062], [5.31, 5.645, 21.095], [4.086, 8.092, 21.097], [2.783, 4.365, 21.088], [-4.536, 6.843, 21.072], [0.371, 9.299, 21.107], [-0.887, 5.594, 21.056]]}}], "notes_on_the_results": {"notes": ["the search could add or remove atoms at the chemical potentials given, as if from a reservoir, and the interface energy includes what that gained; had the two crystals been their only source, with pure elements left over, the same cells would give 2.62 J/m², or less if those elements reacted in turn"]}, "run_times": ["structure search with the learned potential PET-MAD (260 atoms): 1,279 s on 16 vCPUs (AMD EPYC).", "r²SCAN relaxation in our DFT code (260 atoms): 650 s on 16 vCPUs (Intel Xeon).", "r²SCAN single point in our DFT code (260 atoms): 867 s on 60 vCPUs (AMD EPYC)."]}